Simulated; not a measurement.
{"formula": "SrTi2Ir2", "space_group": "I4/mmm", "property": "electric field gradients and quadrupole couplings", "method": {"name": "r²SCAN", "program": "dft", "known_error": "These runs use's own PAW data, which differ from the ground state's."}, "notes": ["The gradients are for atoms at rest. Vzz is the tensor's principal value of largest size. A coupling is the size of eQVzz/h, for the isotope's tabulated quadrupole moment Q (Stone, IAEA, INDC(NDS)-0833, 2021).", "Spin–orbit coupling is left out, which can move the gradients at and beside Ir. In our tests it moved some heavy elements' by next to nothing, and Bi's in Bi₂Se₃ by over half."], "caution": "Some of these results are doubtful; see the notes after them.", "values": {"sites": {"Sr": {"Vzz_1e21_V_per_m2": 3.18, "asymmetry": 0.0, "isotope": "87Sr", "quadrupole_coupling_size_MHz": 23.5, "highest_NQR_line_MHz": 3.91}, "Ti": {"Vzz_1e21_V_per_m2": 4.13, "asymmetry": 0.0, "isotope": "49Ti", "quadrupole_coupling_size_MHz": 24.7, "highest_NQR_line_MHz": 5.29}, "Ir": {"Vzz_1e21_V_per_m2": -34.5, "asymmetry": 0.0, "Vzz_axis": "along c (towards a neighbouring Ir)", "isotope": "191Ir", "quadrupole_coupling_size_MHz": 681, "highest_NQR_line_MHz": 341}}}, "structure": {"cell": {"a": 4.284, "c": 10.995}, "sites": [["Sr", "2a", 0, 0, 0], ["Ti", "4d", 0, 0.5, 0.25], ["Ir", "4e", 0, 0, 0.377]], "relaxed_in": "r²SCAN", "starting_structure": "a calculated one from the Alexandria database"}, "ground_state": {"method": "r²SCAN", "program": "dft", "energy_above_hull_meV_per_atom": null, "magnetic_order": "none"}, "notes_on_the_results": {"notes": ["By Löwdin's projections in the DFT code, Ir's d orbitals hold 8.06 electrons, and dxy + dx²−y² − (dxz + dyz)/2 − dz² is +0.05, with z along the axis of Vzz. These counts move charge from anions to cations, so they compare only between sites with like neighbours, and to about 0.03 electron. A positive imbalance makes Vzz more positive, but uneven p orbitals, which aren't counted, often outweigh it.", "The gradient at Ir is less sure than the known error says.", "At Sr and Ti, a coarser mesh of k-points may change the gradient by up to a quarter, or by 0.04 × 10²¹ V/m² where it is small.", "The remaining notes are on the crystal's structure and ground state.", "We don't give the energy above the hull, which is in doubt."]}, "run_times": {"this_property": ["r²SCAN single point with electric field gradients (5 atoms, 4,000 k-points): 19 s on 4 vCPUs (Intel Xeon).", "r²SCAN single point with electric field gradients on a coarser k-mesh as a check (5 atoms, 1,944 k-points): 25 s on 4 vCPUs (Intel Xeon).", "r²SCAN single point (5 atoms, 864 k-points): 12 s on 4 vCPUs (AMD EPYC).", "Together these used 3.7 vCPU-minutes."]}}